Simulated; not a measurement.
{"formula": "Ga3AlSb4", "space_group": "P-43m", "property": "lattice thermal conductivity", "of": {"temperature_K": 300}, "method": {"name": "the phonons' Boltzmann equation with three-phonon, four-phonon and isotope scattering, and wave-like tunnelling between branches, on forces from r²SCAN+rVV10", "program": "The DFT code, phono3py 4.13 and FourPhonon 1.3, with our own scripts for the force constants", "known_error": "In our test of r²SCAN near 300 K on 44 crystals that are bonded in three dimensions, it lay typically 13% above single crystals' measured values and 50% above polycrystals', and one in ten was off by a factor of 2."}, "notes": ["The conductivity is the ordered model's. Scattering by disorder is left out, so the disordered alloy's may be several times lower, above all where it mixes unlike masses.", "The conductivity is a mean over directions, for the perfect lattice as it is at 0 K, whether or not that survives to this temperature.", "The force constants were fitted to the forces in 78 randomly displaced supercells, with Born charges found by perturbation theory with r²SCAN.", "The strongest bonds set the cubic forces' share, which says little of a loosely held atom.", "The carriers' medians are weighted by the heat that each mode carries, and that of the free path needn't be the product of the other two. These medians follow whichever modes still carry the heat, so more scattering can raise them.", "Branches are counted from the lowest at each wavevector.", "The phonons' mesh has 1,331 wavevectors, and a listed mode's share of the heat is that of all its equivalent wavevectors together. The modes nearest Γ also stand for the longer waves that the mesh misses, so their shares, and those of the lowest frequencies, depend on the mesh. The four-phonon rates are sampled at random, so the lifetime and share of a mode that is scattered mostly that way can be far off.", "The grains' walls are taken to scatter every phonon.", "Wavevectors q are in the reciprocal axes of the conventional cell.", "The values leave out spin–orbit coupling.", "The remaining notes are on the crystal's structure and ground state.", "Without spin–orbit coupling, a narrow gap in r²SCAN+rVV10 of a compound of Sb, Te, Hg or Tl can be too wide as well as too narrow.", "With spin–orbit coupling a gap in r²SCAN+rVV10 is usually too narrow, so it needn't be nearer the real one than the gap without."], "values": {"conductivity_W_per_m_K": 41, "isotopically_pure_conductivity_W_per_m_K": 42, "conductivity_in_100_nm_grains_W_per_m_K": 9.1, "lattice_thermal_diffusivity_mm2_per_s": 30, "isochoric_heat_capacity_MJ_per_m3_K": 1.36, "heat_carriers": {"median_free_path_nm": 940, "median_speed_km_per_s": 2.4, "median_lifetime_ps": 460, "percent_of_heat_capacity_that_carries_half_the_heat": 0.81}, "frequency_below_which_heat_is_carried_cm-1": {"50%": 37, "90%": 69}, "percent_of_heat_by_frequency_cm-1": {"0 to 30": 25, "30 to 40": 34, "40 to 50": 20, "50 to 60": 7, "60 to 70": 5, "70 to 80": 3, "80 to 90": 2, "over 90": 5}, "percent_of_heat_by_branch": {"1": 27, "2": 32, "3": 25, "4": 2, "5": 2, "6": 3, "7 to 24": 10}, "modes_that_carry_the_most_heat": [{"branch": 3, "at": "q = (1/11, 1/11, 0)", "equivalent_wavevectors": 12, "frequency_cm-1": 31, "speed_km_per_s": 4.3, "lifetime_ps": 890, "percent_of_heat": 10.2}, {"branch": 2, "at": "q = (2/11, 1/11, 0)", "equivalent_wavevectors": 24, "frequency_cm-1": 30, "speed_km_per_s": 2.5, "lifetime_ps": 800, "percent_of_heat": 5.1}, {"branch": 3, "at": "q = (1/11, 0, 0)", "equivalent_wavevectors": 6, "frequency_cm-1": 20, "speed_km_per_s": 4.1, "lifetime_ps": 670, "percent_of_heat": 4.2}, {"branch": 3, "at": "q = (1/11, 1/11, 1/11)", "equivalent_wavevectors": 8, "frequency_cm-1": 40, "speed_km_per_s": 4.5, "lifetime_ps": 510, "percent_of_heat": 3.8}, {"branch": 2, "at": "q = (2/11, 2/11, 1/11)", "equivalent_wavevectors": 24, "frequency_cm-1": 34, "speed_km_per_s": 2.4, "lifetime_ps": 590, "percent_of_heat": 3.2}, {"branch": 1, "at": "q = (2/11, 1/11, 0)", "equivalent_wavevectors": 24, "frequency_cm-1": 25, "speed_km_per_s": 2.5, "lifetime_ps": 460, "percent_of_heat": 2.8}, {"branch": 2, "at": "q = (2/11, 1/11, 1/11)", "equivalent_wavevectors": 24, "frequency_cm-1": 28, "speed_km_per_s": 2.0, "lifetime_ps": 720, "percent_of_heat": 2.7}, {"branch": 1, "at": "q = (2/11, 1/11, 1/11)", "equivalent_wavevectors": 24, "frequency_cm-1": 27, "speed_km_per_s": 2.3, "lifetime_ps": 500, "percent_of_heat": 2.7}], "heat_capacity_weighted_anharmonic_linewidth_percent_of_frequency": 0.46, "cubic_forces_at_classical_thermal_displacements_percent_of_harmonic": 17, "four_phonon_percent_of_heat_carrying_phonons_scattering": 22, "tunnelling_percent_of_conductivity": 0}, "structure": {"cell": {"a": 6.119}, "sites": [["Ga", "3c", 0, 0.5, 0.5], ["Al", "1a", 0, 0, 0], ["Sb", "4e", 0.2507, 0.2507, 0.2507]], "relaxed_in": "r²SCAN+rVV10", "starting_structure": "an ordered model of a disordered alloy, made by putting other elements into a structure from the Materials Project or the Crystallography Open Database and relaxing it with the learned potential PET-OMat"}, "ground_state": {"method": "r²SCAN+rVV10", "program": "dft", "energy_above_hull_meV_per_atom": 2, "magnetic_order": "none"}, "notes_on_the_results": {"notes": ["The conductivity would be 30% higher without four-phonon scattering, and unchanged in the relaxation-time approximation.", "Our own correction for the longest sound waves, which phono3py's mesh samples poorly, gives 11% of the conductivity.", "A separate calculation of its harmonic spectrum, by frozen waves, found no imaginary mode at its own wavevectors."]}, "run_times": {"this_property": ["Drawing of randomly displaced supercells: 1 s on 4 vCPUs (AMD EPYC).", "r²SCAN+rVV10 single point, 66 runs: from 6 s (24 atoms, 12 k-points) to 19 s (40 atoms, 18 k-points) on 16 vCPUs, summing to 12 min.", "r²SCAN+rVV10 single point, 16 runs: from 9 s (24 atoms, 2×2×2 k-mesh) to 22 s (32 atoms, 6 k-points) on 4 vCPUs (AMD EPYC), summing to 4.4 min.", "r²SCAN DFPT permittivity and Born charges with their ground state (8 atoms, 256 k-points, 256-point k-mesh for the density and further k-points of its own for the field's response): 25 s on 16 vCPUs (AMD EPYC).", "phono3py and FourPhonon, phonon Boltzmann transport with three-phonon scattering and randomly sampled four-phonon processes, after a fit of force constants to given forces (8 atoms, 1,331 three-phonon q-points): 62 s on 16 vCPUs (Intel Xeon).", "Together these used 3.8 vCPU-hours."]}}